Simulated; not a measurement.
{"formula": "Y4Se3S", "space_group": "Cmmm", "property": "electric field gradients and quadrupole couplings", "method": {"name": "r²SCAN", "program": "dft", "known_error": "In our tests on 74 crystals, 83 quadrupole couplings of various elements lay typically 10% from the measured ones, and within 25% four times in five, though small ones can be far off."}, "notes": ["The gradients are for atoms at rest. Vzz is the tensor's principal value of largest size. A coupling is the size of eQVzz/h, for the isotope's tabulated quadrupole moment Q (Stone, IAEA, INDC(NDS)-0833, 2021). A site's number counts its element's sites in the structure's order."], "caution": "Some of these results are doubtful; see the notes after them.", "values": {"sites": {"Y1": {"Vzz_1e21_V_per_m2": 0.26, "asymmetry": 0.43}, "Y2": {"Vzz_1e21_V_per_m2": -0.48, "asymmetry": 0.5}, "Se1": {"Vzz_1e21_V_per_m2": -1.37, "asymmetry": 0.65}, "Se2": {"Vzz_1e21_V_per_m2": -1.14, "asymmetry": 0.39}, "S": {"Vzz_1e21_V_per_m2": 0.15, "asymmetry": 0.98, "isotope": "33S", "quadrupole_coupling_size_MHz": 0.247, "highest_NQR_line_MHz": 0.142}}}, "structure": {"cell": {"a": 8.084, "b": 11.429, "c": 4.032}, "sites": [["Y", "4g", 0.2279, 0, 0], ["Y", "4j", 0, 0.2371, 0.5], ["Se", "2c", 0.5, 0, 0.5], ["Se", "4e", 0.25, 0.25, 0], ["S", "2d", 0, 0, 0.5]], "relaxed_in": "r²SCAN", "starting_structure": "a calculated one from the Alexandria database"}, "ground_state": {"method": "r²SCAN", "program": "dft", "energy_above_hull_meV_per_atom": 5, "magnetic_order": "none"}, "notes_on_the_results": {"notes": ["At S, a coarser mesh of k-points changes the gradient by 6%.", "By Löwdin's projections, S's p orbital along the axis of Vzz holds 1.54 electrons, and the two across it 1.55 each on average. These counts move charge from anions to cations, so they compare only between sites with like neighbours, and to about 0.03 electron. In our tests an imbalance of under 0.2 electron followed the gradient poorly.", "At Y1, Y2, Se1 and Se2, a coarser mesh of k-points may change the gradient by up to a quarter, or by 0.04 × 10²¹ V/m² where it is small.", "Where the asymmetry is near 1, Vzz's sign and axis say little."]}, "run_times": {"this_property": ["r²SCAN single point with electric field gradients, 2 runs (8 atoms): 10 s (960 k-points) and 18 s (2,000 k-points) on 16 vCPUs (AMD EPYC).", "r²SCAN single point (8 atoms, 432 k-points): 25 s on 4 vCPUs (AMD EPYC).", "Together these used 9.1 vCPU-minutes."]}}